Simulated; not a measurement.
{"reaction": "Al(NHMe)3 → Al(NHMe)2 + NHMe", "what": "Loss of NHMe from tris(methylamido)aluminium as a radical, in the gas", "ligands": {"NHMe": "methylamido"}, "about": "Each species is calculated as one uncharged molecule in vacuum, in its lowest form found, whatever its form in a real solid, liquid or vapour. Molecules are chosen to fill series, and some have never been made.", "series": ["Loss of NHMe from M(NHMe)3 as a radical, in the gas", "Loss of X from AlX3 as a radical, in the gas", "Loss of NHMe from Al(NHMe)Z2 as a radical, in the gas"], "method": {"program": "Our DFT code, in Gaussian basis sets, with all electrons and scalar relativity (X2C).", "structures": "Shapes, conformers and spins were searched with the learned potential OrbMol-v2. The lowest few of each spin were then relaxed in PBE0-D3(BJ), which also gave the harmonic vibrations. That used x2c-TZVPPall on C and H, and the energies' basis on other atoms.", "energies": "Single points on those structures, each with a search for lower electronic states, in x2c-TZVPPall (quadruple zeta from K on) with added diffuse functions, and with no counterpoise correction. Open shells are unrestricted, and so is a singlet where that lowers it. Each species has the spin that is lowest in ωB97M-V, which is the main method. ωB97M(2) is a double hybrid.", "CCSD(T)": "On restricted Hartree–Fock orbitals, in x2c-TZVPPall, plus MP2's change on going to x2c-QZVPPall with added diffuse functions. Hf to Hg instead have cc-pwCVTZ-PP and cc-pwCVQZ-PP, with core potentials. The valence is correlated, with any shells just under it, and the rest is frozen. It isn't extrapolated to a complete basis.", "ωB97M-V in PySCF": "A repeat in a second code, PySCF, on the same structures, in def2-TZVPPD, which has core potentials beyond Kr and otherwise no relativity.", "thermal_terms": "An ideal gas at 1 bar, of rigid rotors with PBE0-D3(BJ)'s unscaled harmonic vibrations. The entropy of modes under about 100 cm⁻¹ is damped by Grimme's formula. Only one conformer counts, so entropies and free energies of floppy molecules are rough. All the methods share these terms, and the spin–orbit shift.", "charges_and_bond_orders": "Intrinsic charges and spin populations come from our DFT code's own form of intrinsic atomic orbitals, and bond orders are Wiberg–Mayer indices in similar orbitals.", "spin_orbit_coupling": "Only degenerate radicals' first-order lowering is counted, from their PBE0 orbitals, or for a free atom from our DFT code's built-in PBE atom."}, "check_against_measurements": "This reaction counts as unchecked, as the check had too few cases like it. On 36 measured main-group bond enthalpies (nearly all to H, halogens or alkyls, and none of them to Ga or In), ωB97M-V is off by a mean of 10 kJ/mol (3.1%), and passes the marks that were set beforehand.", "check_of_the_search": "Of 139 random reactions that were searched again, with 2.5 times the effort and other random starts, 0 of 263 species and 2 of 32 saddles came out over 4 kJ/mol lower. The largest fall in a barrier was 41 kJ/mol (13%). The reaction enthalpies moved by a mean of 0.1 kJ/mol (0.04%). That leaves out 1 whose repeat hadn't ended.", "products_less_reactants": {"enthalpy_at_298_K_kJ_per_mol": {"ωB97M-V": 421.0, "PBE0-D3(BJ)": 388.5, "r²SCAN-D4": 380.2, "ωB97M(2)": 412.4, "CCSD(T)": 411.7, "ωB97M-V in PySCF": 421.0}, "agreement": "The 6 values agree on its sign. They span 41 kJ/mol, or 10% of ωB97M-V's.", "its_parts_kJ_per_mol": {"ωB97M-V electronic energy": 434.7, "spin–orbit shift": 0.0, "PBE0-D3(BJ) zero-point energy": -15.8, "heating to 298 K": 2.1}, "PBE0-D3(BJ)_entropy_at_298_K_J_per_mol_K": 182, "ωB97M-V_Gibbs_energy_at_1_bar_kJ_per_mol": {"298 K": 367, "500 K": 329, "700 K": 292}, "D3(BJ)_dispersion's_part_of_PBE0's_value_kJ_per_mol": 7.4}, "the_broken_bond_in_PBE0-D3(BJ)": {"ligand": "NHMe", "distances_Å": {"Al–N": 1.773}, "bond_order": 0.87, "relaxed_force_constant_N_per_m": 381, "ligand's_intrinsic_charge_e": -0.41, "ligand's_Bader_charge_e": -0.82, "electronic_energy_to_part_the_unrelaxed_fragments_kJ_per_mol": 406, "their_relaxation_afterwards_kJ_per_mol": {"the rest": -1, "the ligand": -4}}, "ceilings_on_the_rate": {"method": "A rough ceiling, as no path was searched: the equilibrium constant, times the rate at which the two products would rejoin if every collision of hard spheres 5 Å across did so, and at most kT/h. A barrier to rejoining, a change of spin or the need to line up makes the real rate lower, perhaps by powers of ten. It's the forward rate alone, in the high-pressure limit, so a small molecule at a reactor's pressure can be far slower, and a surface far faster. The rates aren't checked against measurements, and an error of 10 kJ/mol changes one 8-fold at 300 °C. The methods share their entropies, whose error can be tenfold too, and isn't in the spread.", "200 °C": {"log10_of_the_rate_per_s": {"ωB97M-V": -27.0, "PBE0-D3(BJ)": -23.4, "r²SCAN-D4": -22.5, "ωB97M(2)": -26.0, "CCSD(T)": -25.9}, "spread_across_methods_in_powers_of_ten": 4.5, "in_ωB97M-V": {"set_by": "the products' parting", "ΔH_kJ_per_mol": 420, "log10_of_the_prefactor_of_exp(−ΔH/RT)_per_s": 19.4}}, "300 °C": {"log10_of_the_rate_per_s": {"ωB97M-V": -18.9, "PBE0-D3(BJ)": -15.9, "r²SCAN-D4": -15.1, "ωB97M(2)": -18.1, "CCSD(T)": -18.0}, "spread_across_methods_in_powers_of_ten": 3.7, "in_ωB97M-V": {"set_by": "the products' parting", "ΔH_kJ_per_mol": 419, "log10_of_the_prefactor_of_exp(−ΔH/RT)_per_s": 19.3}}, "400 °C": {"log10_of_the_rate_per_s": {"ωB97M-V": -13.2, "PBE0-D3(BJ)": -10.7, "r²SCAN-D4": -10.0, "ωB97M(2)": -12.5, "CCSD(T)": -12.5}, "spread_across_methods_in_powers_of_ten": 3.2, "in_ωB97M-V": {"set_by": "the products' parting", "ΔH_kJ_per_mol": 418, "log10_of_the_prefactor_of_exp(−ΔH/RT)_per_s": 19.2}}}, "species": [{"species": "Al(NHMe)3", "name": "tris(methylamido)aluminium", "formula": "C3H12AlN3", "spin": "singlet", "starts_relaxed": {"by the learned potential": 32, "by DFT, until clearly higher": 2}, "in_PBE0-D3(BJ)": {"bonds_to_the_centre": [{"ligand": "NHMe", "count": 3, "distances_Å": {"Al–N": 1.773}, "bond_order": 0.87, "relaxed_force_constant_N_per_m": 381, "ligand's_intrinsic_charge_e": -0.41}], "angles_degrees": {"N–Al–N": [120]}, "centre's_charge_e": {"intrinsic": 1.25, "Bader": 2.44}, "dipole_moment_D": 0.16, "highest_filled_level_eV": -6.18, "orbital_gap_eV": 5.83, "zero_point_energy_kJ_per_mol": 427.6, "entropy_at_298_K_J_per_mol_K": 433, "strongest_harmonic_infrared_bands_[cm⁻¹,km/mol]": [[435, 237], [789, 235], [1160, 350], [1404, 154], [2997, 347]], "atoms_Å": "Al 0.000 0.000 0.000; C -0.008 -0.740 2.797; N -0.672 -0.621 1.518; H -0.537 -0.207 3.596; H 0.115 -1.781 3.119; H 0.992 -0.304 2.741; H -1.614 -0.977 1.550; C 2.431 1.011 -1.198; N 1.739 0.320 -0.133; H 1.711 1.403 -1.921; H 3.009 1.869 -0.836; H 3.118 0.360 -1.753; H 2.375 -0.020 0.570; C -2.513 0.318 -1.398; N -1.067 0.315 -1.380; H -2.927 1.268 -1.754; H -2.934 -0.480 -2.022; H -2.900 0.169 -0.387; H -0.680 0.490 -2.293"}}, {"species": "Al(NHMe)2", "name": "bis(methylamido)aluminium", "formula": "C2H8AlN2", "spin": "doublet", "⟨S²⟩_in_ωB97M-V": 0.751, "starts_relaxed": {"by the learned potential": 32, "by DFT, until clearly higher": 3}, "in_PBE0-D3(BJ)": {"bonds_to_the_centre": [{"ligand": "NHMe", "count": 2, "distances_Å": {"Al–N": 1.78}, "bond_order": 0.94, "relaxed_force_constant_N_per_m": 363, "ligand's_intrinsic_charge_e": -0.4}], "angles_degrees": {"N–Al–N": [118]}, "centre's_charge_e": {"intrinsic": 0.8, "Bader": 1.64}, "centre's_intrinsic_spin_population": 0.9, "dipole_moment_D": 0.73, "highest_filled_level_eV": -5.5, "orbital_gap_eV": 3.52, "zero_point_energy_kJ_per_mol": 283.3, "entropy_at_298_K_J_per_mol_K": 370, "strongest_harmonic_infrared_bands_[cm⁻¹,km/mol]": [[431, 121], [762, 92], [1142, 95], [1154, 121], [3003, 212]], "atoms_Å": "Al 0.000 0.000 0.000; C -2.525 1.450 0.029; N -1.688 0.345 0.447; H -1.987 2.083 -0.681; H -2.824 2.092 0.866; H -3.437 1.115 -0.477; H -2.174 -0.285 1.066; C 2.200 1.071 -1.566; N 0.855 1.165 -1.039; H 2.223 1.080 -2.661; H 2.847 1.881 -1.213; H 2.659 0.133 -1.245; H 0.403 2.024 -1.314"}}, {"species": "NHMe", "name": "methylaminyl radical", "formula": "CH4N", "smiles": "C[NH]", "spin": "doublet", "⟨S²⟩_in_ωB97M-V": 0.754}], "run_times": ["search over shapes, conformers and spins, with the learned potential OrbMol-v2, 3 runs (6 to 19 atoms): 15 to 129 s each on 4 vCPUs (AMD EPYC).", "PBE0-D3(BJ) relaxations and vibrations, in our DFT code (19 atoms): 167 s on 8 vCPUs (AMD EPYC).", "single points in four functionals, with PBE0's charges and bond orders, in our DFT code (19 atoms): 90 s on 8 vCPUs (AMD EPYC).", "PBE0-D3(BJ) relaxations and vibrations, in our DFT code, 2 runs (6 to 13 atoms): 23 to 201 s each on 4 vCPUs (AMD EPYC).", "single points in four functionals, with PBE0's charges and bond orders, in our DFT code, 2 runs (6 to 13 atoms): 20 to 64 s each on 4 vCPUs (AMD EPYC).", "CCSD(T) in a triple-zeta basis, and MP2 in a quadruple-zeta one, in our DFT code, 2 runs (13 to 19 atoms): 133 to 218 s each on 16 vCPUs (AMD EPYC).", "CCSD(T) in a triple-zeta basis, and MP2 in a quadruple-zeta one, in our DFT code (6 atoms): 11 s on 4 vCPUs (AMD EPYC).", "PBE0-D3(BJ) single points of the two unrelaxed fragments, in our DFT code (13 atoms): 6 s on 4 vCPUs (AMD EPYC)."]}